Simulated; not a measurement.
{"formula": "Ru2SnGe", "space_group": "P4/mmm", "property": "band gap", "method": {"name": "HSE06, without phonons or spin–orbit coupling", "program": "dft", "known_error": "In our tests HSE06 closed several narrow gaps, of up to 0.3 eV, and an optical one of 0.75 eV. A zero can also be false where the real crystal has a lower symmetry."}, "values": {"band_gap_eV": 0.0, "band_gap_with_spin_orbit_eV": null}, "structure": {"cell": {"a": 3.094, "c": 6.302}, "sites": [["Ru", "2g", 0, 0, 0.2686], ["Sn", "1c", 0.5, 0.5, 0], ["Ge", "1d", 0.5, 0.5, 0.5]], "relaxed_in": "r²SCAN", "starting_structure": "a calculated one from the Alexandria database"}, "ground_state": {"method": "r²SCAN", "program": "dft", "energy_above_hull_meV_per_atom": 92, "band_gap_eV": 0.0, "band_gap_with_spin_orbit_eV": 0.0, "magnetic_order": "none"}, "notes_on_the_results": {"notes": ["HSE06 with spin–orbit coupling wasn't run, since so plain a metal would have no gap with it either."]}, "run_times": {"this_property": ["HSE06 single point with band energies (4 atoms, 216 k-points, bands at 10 k-points): 12 s on 16 vCPUs (Intel Xeon)."]}}